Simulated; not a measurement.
{"formula": "SrFeZnP", "space_group": "P4/nmm", "property": "magnetic ordering temperature, exchange couplings and magnons", "method": {"name": "r²SCAN linear response, with a classical Monte Carlo", "program": "The DFT code and UppASD 6.0.2"}, "notes": ["The spins are turned slightly, with all the electrons free to relax, and the energy is mapped on E = −Σ J e·e over pairs of unit vectors, so a positive J favours parallel spins.", "The Curie–Weiss temperature is much rougher than an ordering temperature, and can have the wrong sign where couplings compete.", "A coupling's neighbours are the number of such pairs that an atom of its first site has, on average.", "The remaining notes are on the crystal's structure and ground state.", "r²SCAN puts the magnetic metals Cr, Fe and Co too low in energy beside many of their compounds, so one that has been made can seem unstable, most of all where that element is among its competing phases.", "In square sheets of Fe in tetrahedra, r²SCAN gives moments that are too large, and often a gap. Real crystals with such sheets are mostly metals, with smaller moments or, as in FeSe and LiFeAs, no magnetic order.", "r²SCAN+rVV10 can give a metal moments that are too large, or that the real one lacks, and can choose the wrong order."], "caution": "Some of these results are doubtful; see the notes after them.", "structure": {"origin_choice": 2, "cell": {"a": 3.774, "c": 11.477}, "sites": [["Sr", "2c", 0.25, 0.25, 0.2487], ["Fe", "2a", 0.75, 0.25, 0], ["Zn", "2b", 0.75, 0.25, 0.5], ["P", "2c", 0.25, 0.25, 0.8867]], "relaxed_in": "r²SCAN+rVV10", "starting_structure": "a calculated one from the Alexandria database"}, "values": {"neel_temperature_K": 279, "mean_field_temperature_K": 511, "curie_weiss_temperature_K": -895, "model_keeps_the_order": true, "magnon_bandwidth_meV": 395, "fastest_magnon_speed_km_per_s": 100, "mean_spins_with_what_they_induce_μB": {"Fe": 2.3}, "chief_couplings": [{"pair": "Fe–Fe", "distance_Å": 2.67, "neighbours": 2, "spins": "opposed", "J_meV": -83.1}, {"pair": "Fe–Fe", "distance_Å": 2.67, "neighbours": 2, "spins": "parallel", "J_meV": 41.5}, {"pair": "Fe–Fe", "distance_Å": 3.77, "neighbours": 4, "spins": "opposed", "J_meV": -32.1}, {"pair": "Fe–Fe", "distance_Å": 5.34, "neighbours": 2, "spins": "parallel", "J_meV": -5.9}, {"pair": "Fe–Fe", "distance_Å": 5.34, "neighbours": 2, "spins": "parallel", "J_meV": 3.9}, {"pair": "Fe–Fe", "distance_Å": 5.97, "neighbours": 4, "spins": "parallel", "J_meV": -4.1}, {"pair": "Fe–Fe", "distance_Å": 5.97, "neighbours": 4, "spins": "opposed", "J_meV": 0.5}, {"pair": "Fe–Fe", "distance_Å": 14.25, "neighbours": 8, "spins": "opposed", "J_meV": -0.21}, {"pair": "Fe–Fe", "distance_Å": 14.25, "neighbours": 8, "spins": "opposed", "J_meV": -0.08}]}, "ground_state": {"method": "r²SCAN+rVV10", "program": "dft", "energy_above_hull_meV_per_atom": 186, "magnetic_order": "antiferromagnetic"}, "notes_on_the_results": {"notes": ["In this calculation it is a metal.", "All of one atom's couplings add up to: Fe +369 meV. In such a sum each counts as positive where it favours this order. The model fades them out between 12 and 24 Å, and each sum is of the faded ones, though the chief couplings are given whole. Pairs that the crystal's symmetry relates have different couplings in this order, which no Heisenberg model on a rigid lattice would give. One cause may be that the order strains the cell, so that the pairs' lengths differ from those listed by up to 0.06 Å. The couplings are therefore averaged for all but the magnons, and then add up to: Fe +132 meV. In the model, parallel spins lie 182 meV per spin above this order, with the structure held.", "In the model this order is stable against every small turn, so no spiral, canting or other order lies lower.", "Couplings that oppose this order cancel 35% of those that favour it. The Monte Carlo's figure is sensitive to errors in that share.", "The magnons are from linear spin-wave theory without anisotropy. The long waves' speed in the slowest direction couldn't be settled. The higher magnons would be broadened by the electrons' spin flips.", "The response is on a k-mesh of 450 points, with a smearing of 0.1 eV.", "A metal's distant couplings converge slowly. In our test on 142 metals of up to 16 atoms, by the force theorem, a k-mesh 1.5 times as fine, with the couplings faded out by 36 Å, changed the mean-field temperature by a median 1%. It changed those stiffnesses and magnon speeds that we would give as values by a median 3%, and one in ten by over 14%, and it reversed the order's stability against small turns in 9 of the metals.", "The remaining notes are on the crystal's structure and ground state.", "In its magnetic order, a distortion strains the crystal by up to 1.2%, which is averaged out in the structure that is given."]}, "run_times": {"this_property": ["r²SCAN single point (16 atoms, 48 k-points, spin-polarised, light settings): 25 s on 4 vCPUs (Intel Xeon).", "r²SCAN single point with exchange couplings (16 atoms, 450 k-points, spin-polarised): 15 min on 16 vCPUs (Intel Xeon).", "UppASD, classical Heisenberg Monte Carlo temperature scan with the model's ground state and spin waves (4 spins and 1,356 couplings per cell, supercells of some thousands of spins): 5.0 min on 2 vCPUs (AMD EPYC).", "Together these used 4.3 vCPU-hours."]}}